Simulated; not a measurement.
{"formula": "C24H36N10Ni", "space_group": "P-1", "property": "relaxed structure and formation energy", "method": {"name": "r²SCAN+rVV10", "program": "dft", "known_error": "On molecular and organic crystals with hydrogen in our tests, none with a Hubbard U, it put 14 formation energies 0.1 eV per atom below their measured enthalpies, and made volumes 5% too small, on average. Its competing phases and elements may have used any of our builds. Put on one zero, their energies agreed within 0.13 meV per atom in nine of ten, but about one magnetic run in fifty ended in another state."}, "notes": ["The hull is built from a list of measured and predicted phases of these elements, in the same method. Most of those were relaxed by a learned potential and then loosely by DFT, which in a few left the potential's cell as it was.", "In our tests the cohesive energies of 22 transition metals missed by 0.4 eV per atom on average, and a compound carries its elements' errors in proportion.", "The formation energy leaves out zero-point energy, which matters with so much hydrogen, and in our tests those of compounds rich in N–H bonds lay 0.06 to 0.19 eV per atom below their measured enthalpies.", "The cohesive energy is relative to free atoms, and not to free molecules.", "An organic compound can lie far above the hull and still keep, since its bonds change only over high barriers.", "The groups are judged by their atoms' distances, and leave out bonds to metals.", "A label such as C1 counts that element's sites, in the structure's order.", "Our list of phases has no other structure of this formula, so none was compared.", "In a crystal of molecules, the gap in r²SCAN+rVV10 was typically 35 to 45% narrower than by G₀W₀ in our tests."], "structure": {"cell": {"a": 5.968, "b": 9.6, "c": 11.131, "alpha": 81.21, "beta": 78.6, "gamma": 76.17}, "sites": [["Ni", "1a", 0, 0, 0], ["C", "2i", 0.0262, 0.3323, 0.6525], ["C", "2i", 0.0402, 0.7808, 0.2656], ["C", "2i", 0.0863, 0.1448, 0.3533], ["C", "2i", 0.1104, 0.0821, 0.7421], ["C", "2i", 0.1636, 0.8323, 0.8039], ["C", "2i", 0.243, 0.3136, 0.5754], ["C", "2i", 0.25, 0.6522, 0.6594], ["C", "2i", 0.2692, 0.4269, 0.0861], ["C", "2i", 0.2918, 0.284, 0.919], ["C", "2i", 0.3261, 0.064, 0.6611], ["C", "2i", 0.3917, 0.1776, 0.58], ["C", "2i", 0.3996, 0.7786, 0.9539], ["N", "2i", 0.0566, 0.9694, 0.8307], ["N", "2i", 0.119, 0.7883, 0.7019], ["N", "2i", 0.3036, 0.8974, 0.0073], ["N", "2i", 0.3075, 0.7359, 0.8669], ["N", "2i", 0.407, 0.3146, 0.0116], ["H", "2i", 0.0383, 0.1146, 0.4523], ["H", "2i", 0.093, 0.5627, 0.3501], ["H", "2i", 0.1098, 0.3947, 0.1381], ["H", "2i", 0.1795, 0.3841, 0.8865], ["H", "2i", 0.2014, 0.2212, 0.342], ["H", "2i", 0.1808, 0.0495, 0.3091], ["H", "2i", 0.2066, 0.7626, 0.2043], ["H", "2i", 0.1856, 0.5599, 0.7128], ["H", "2i", 0.2946, 0.4032, 0.5133], ["H", "2i", 0.2332, 0.6541, 0.5632], ["H", "2i", 0.1824, 0.2043, 0.9553], ["H", "2i", 0.2198, 0.5258, 0.0254], ["H", "2i", 0.3726, 0.4463, 0.1494], ["H", "2i", 0.3915, 0.919, 0.0688], ["H", "2i", 0.4165, 0.2443, 0.8393], ["H", "2i", 0.4335, 0.6372, 0.6671], ["H", "2i", 0.4455, 0.9595, 0.6652], ["H", "2i", 0.5616, 0.1592, 0.5209]], "relaxed_in": "r²SCAN+rVV10", "before_relaxation": {"source": "a measured one from the Crystallography Open Database", "space_group": "P-1", "cell": {"a": 6.101, "b": 9.633, "c": 11.585, "alpha": 81.91, "beta": 78.16, "gamma": 75.47}, "sites": [["Ni", "1a", 0, 0, 0], ["C", "2i", 0.0036, 0.324, 0.6567], ["C", "2i", 0.0483, 0.7856, 0.2598], ["C", "2i", 0.0783, 0.1358, 0.3385], ["C", "2i", 0.1036, 0.0828, 0.7494], ["C", "2i", 0.1685, 0.8349, 0.8078], ["C", "2i", 0.2042, 0.3054, 0.5828], ["C", "2i", 0.2547, 0.6575, 0.6662], ["C", "2i", 0.2742, 0.424, 0.097], ["C", "2i", 0.2929, 0.2847, 0.9339], ["C", "2i", 0.3076, 0.0683, 0.6711], ["C", "2i", 0.3559, 0.1776, 0.5893], ["C", "2i", 0.4004, 0.7813, 0.9486], ["N", "2i", 0.0621, 0.9714, 0.8367], ["N", "2i", 0.1218, 0.791, 0.7131], ["N", "2i", 0.2959, 0.8919, 0.0077], ["N", "2i", 0.3152, 0.7385, 0.8653], ["N", "2i", 0.3981, 0.3049, 0.0278], ["H", "2i", 0.0301, 0.0917, 0.416], ["H", "2i", 0.1028, 0.5883, 0.3479], ["H", "2i", 0.1238, 0.4098, 0.1324], ["H", "2i", 0.1601, 0.3618, 0.9274], ["H", "2i", 0.1653, 0.2041, 0.3443], ["H", "2i", 0.1724, 0.0631, 0.2892], ["H", "2i", 0.1892, 0.7701, 0.2086], ["H", "2i", 0.1945, 0.5786, 0.7094], ["H", "2i", 0.2393, 0.3799, 0.5273], ["H", "2i", 0.245, 0.6616, 0.584], ["H", "2i", 0.2471, 0.1945, 0.9506], ["H", "2i", 0.26, 0.5125, 0.0464], ["H", "2i", 0.3568, 0.4284, 0.1581], ["H", "2i", 0.3698, 0.9169, 0.054], ["H", "2i", 0.4008, 0.2841, 0.8608], ["H", "2i", 0.4125, 0.644, 0.6739], ["H", "2i", 0.4162, 0.9813, 0.6739], ["H", "2i", 0.4958, 0.1637, 0.5372]]}}, "values": {"formation_energy_eV_per_atom": -0.074, "energy_above_hull_meV_per_atom": 159, "cohesive_energy_eV_per_atom": 4.61, "band_gap_eV": 2.06, "gap_is_direct": false, "least_direct_gap_eV": 2.08, "density_g_per_cm3": 1.44, "volume_Å3_per_atom": 8.5, "magnetic_order": "none", "covalent_groups_of_non_metals_per_formula_unit": {"C12H18N5": 2}, "dimensions_of_bonding": 0, "is_polar": false, "nearest_neighbours_Å": {"N–H": 1.01, "C–H": 1.08, "C–N": 1.32, "Ni–N": 1.86}, "neighbours": {"Ni": "4 N (2 at 1.86 and 2 at 1.90 Å) [NiN₄ square]", "C1, C2, C6, C10 and C11": "1 H at 1.08 to 1.09 Å and 2 C at 1.39 to 1.41 Å (C–C–C 119 to 122°)", "C3, C7, C8 and C9": "3 H at 1.09 to 1.10 Å and 1 N at 1.45 Å", "C4": "1 N at 1.40 Å and 2 C at 1.41 Å", "C5 and C12": "3 N at 1.32 to 1.37 Å", "N1": "2 C at 1.37 and 1.40 Å (117° apart) and 1 Ni at 1.90 Å", "N2 and N5": "3 C at 1.36 to 1.45 Å", "N3": "1 H at 1.01 Å, 1 C at 1.32 Å and 1 Ni at 1.86 Å (C–N–Ni 124°)", "N4": "2 C at 1.32 and 1.36 Å (119° apart)", "H1, H2, H3, H4, H5, H6, H7, H8, H9, H10, H11, H12, H13, H15, H16, H17 and H18": "1 C at 1.08 to 1.10 Å", "H14": "1 N at 1.01 Å, facing 1 N at 2.76 Å (N–H···N 119°, beyond van der Waals contact)"}, "lowest_mixture_of_other_formulas": [{"formula": "NH3", "space_group": "P2_13", "share_of_atoms": 0.563, "formation_energy_eV_per_atom": -0.365, "structure_is_from": "the Materials Project"}, {"formula": "C", "share_of_atoms": 0.317}, {"formula": "CH4", "space_group": "I-43m", "share_of_atoms": 0.106, "formation_energy_eV_per_atom": -0.258, "structure_is_from": "the Materials Project"}, {"formula": "Ni", "share_of_atoms": 0.014}], "energy_above_that_mixture_meV_per_atom": 159}, "measured": ["Measured at 298 K: a = 6.101 Å, b = 9.633 Å, c = 11.585 Å, α = 81.91°, β = 78.16° and γ = 75.47° (Inorganic Chemistry, 2008; COD 4305333). The relaxed volume is 6.1% smaller. In the measured cell, the relaxed fractional coordinates put every atom but H within 0.27 Å of its measured place, and every H within 0.52 Å. A measured place of H is often rough, above all where it was found with X-rays, which hardly see H and put it too near the atom that it is bonded to. One C atom's 2 nearest C in the measured crystal lie at a mean of 1.37 Å, and in the relaxed one the same atoms lie at a mean of 1.41 Å. Either the calculation or the measurement may be at fault, since published coordinates are often much less sure than the cell."], "notes_on_the_results": {"notes": ["DFT reaches this structure both by itself and after a learned potential has taken the relaxation's first steps. No distortion of lower symmetry was looked for, except any that an order of spins or orbitals brings, so the crystal may be unstable against one.", "Its volume ends 6% smaller than in the measured structure from which it began. The calculation leaves out thermal and zero-point expansion.", "The strongest bonds, judged by their lengths, form separate NiC₂₄N₁₀H₃₆ groups, and the shortest contact between those is H–H at 2.18 Å. Between atoms other than H it is C–C at 3.34 Å.", "The formation energy is relative to ferromagnetic fcc Ni, graphite, N₂ molecules and H₂ molecules.", "No moments survive from a start with parallel spins.", "The band gap is indirect, from the zone-boundary point k = (0, 0, 0.5) to a point near k = (0.39, 0.23, 0.39). The least direct gap lies at the zone-boundary point k = (0.5, 0.5, 0.5). Here k is in the reciprocal axes of the conventional cell."]}, "run_times": {"relaxation_and_ground_state": ["The learned potential PET-OMat, first guess at the structure, which DFT may not use (71 atoms): 51 s on 4 vCPUs (AMD EPYC).", "r²SCAN+rVV10 single point, 2 runs (71 atoms, spin-polarised): 15 s (12 k-points) and 22 s (16 k-points) on 16 vCPUs (AMD EPYC).", "r²SCAN+rVV10 relaxation, 4 runs (71 atoms): from 13 s (16 k-points, 2 steps) to 33 s (12 k-points, 17 steps) on 16 vCPUs (AMD EPYC), summing to 97 s.", "r²SCAN+rVV10 single point with band energies, 3 runs (71 atoms, 16 k-points): from 14 s (bands at 15 k-points) to 26 s (bands at 81 k-points) on 16 vCPUs (AMD EPYC), summing to 58 s.", "Together these used 55 vCPU-minutes."]}}